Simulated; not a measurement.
{"material": "amorphous SiO₂/largely crystalline HfO₂ with an oxide layer of 75% In and 25% Ge", "family": "dipole layers between amorphous silica and largely crystalline hafnia", "design": {"dopant": "Ge", "codopant": "In", "share": 75}, "added_cations_1e14_per_cm2": {"Ge": 1.81, "In": 5.44}, "method": "Learned potentials made this structure. NEP89 quenched the two films, and PET-MAD relaxed them, and then, with every mass set to 25 u, melted the middle of the stack at 5000 K, held it at 3200 K for 4.5 ps, cooled it to 1400 K in 9 ps and then to 100 K, and relaxed it. r²SCAN at 500 eV (PAW, Γ point, dipole correction) then relaxed it for up to 12 steps, towards 0.12 eV/Å. Atoms tagged 0 stayed where the potentials put them, and those tagged 2 moved as one body. The undoped stacks' and crystalline oxides' values were calculated beforehand in the DFT code, with the same PAW files. A threshold shift is the vacuum step of a blank, which is the same stack with a layer of HfO₂, less this stack's.", "check_against_measurements": "This method missed its check: for six elements, differences between mean shifts were 0.32 V off, where 0.25 was allowed and predicting no change gives 0.44. That supports a large change's direction, and not its size. The other quantities are unchecked. No measured shift was compared for Ge. No measured shift was compared for In.", "limits": "There is no silicon channel, gate metal or fixed charge, and the layer was put at the interface by hand. The potentials have no explicit long-range electrostatics. PET-MAD's energies favour large dipoles more than r²SCAN's do, so it probably exaggerates differences between layers. The slab's free faces can set its gap. The melt's height is fixed by an assumed volume for each oxide, which the added thickness mostly repeats.", "note": "This is one small glass. Its step scatters from glass to glass by 0.6 to 1.2 V, depending on the layer, so only the mean of many is a prediction. A state's shares are as the DFT code divides it among the atoms, and another division would give other shares.", "zero_of_the_shifts": "The blank only adds HfO₂ to HfO₂, which should shift nothing, yet its vacuum step lies 0.26 ± 0.05 V from that of the stack with no layer, for an unknown cause. So the zero of these shifts is unsure by about that much, and those from the blank were mostly more negative than the measured ones. This layer's mean shift is negative from the blank and positive from the stack with no layer, so the calculation doesn't show which way it moves a threshold.", "threshold_shift_of_all_cells_V": {"mean": -0.143, "standard_error": 0.076, "cells": 127, "mean_from_the_stack_with_no_layer": 0.118}, "r2SCAN": {"vacuum_step_hafnia_less_silica_eV": -1.383, "slab_gap_eV": 3.082, "highest_filled_state_shares": {"O": 0.96, "Si": 0.0, "Hf": 0.03, "Ge": 0.0, "In": 0.01}, "lowest_empty_state_shares": {"O": 0.55, "Si": 0.04, "Hf": 0.03, "Ge": 0.02, "In": 0.35}, "threshold_shift_V": -0.513, "largest_force_left_eV_per_angstrom": 0.079, "dopants": {"Ge": {"effective_coordination_number": 3.97, "oxygen_bond_angstrom": 1.753, "share_of_its_oxygens_on_Si": 0.25, "share_of_its_oxygens_on_Hf": 0.62}, "In": {"effective_coordination_number": 4.44, "oxygen_bond_angstrom": 2.112, "share_of_its_oxygens_on_Si": 0.33, "share_of_its_oxygens_on_Hf": 0.58}}, "Si_O_Si_bridges": 39, "oxygens_on_one_Si": 18, "O_O_bonds": 0}, "structure_from_the_learned_potentials": {"cell_angstrom": [10.5, 10.5, 29.0], "elements": "O O O O Si Si O Si Si Si Si O O Si O O O O Si O O O Si O O O Si Si O Si Si Si Si O O O O Si O O O Si O Si O O O O Si O O O O O O Si Si O Si O O O O O Si O O O O Si O O Hf O O O O O O O O O O O O O O Hf O Hf O Hf O O Hf O O O O O Hf Hf O Hf O O O O O Hf O Hf Hf Hf O Hf O Hf O Hf O O O O O O Hf Hf Hf O Hf O O O Hf Hf Hf O O O O Hf Hf O O O Ge O O O In In In In O O O Ge O O In O O In O", "tags": "111001101011111101001001001001000101011101111011100000110100111010100101112111121122211222112212121121212222222112221212121211122212112121121112111111111111111111111", "positions_angstrom": [[1.646, 4.978, 11.186], [10.471, 7.627, 15.078], [1.676, 5.71, 16.162], [1.158, 9.436, 7.238], [10.282, 9.322, 8.044], [6.918, 5.932, 12.309], [1.015, 9.09, 12.147], [3.871, 9.848, 6.552], [1.389, 1.09, 15.807], [7.702, 5.45, 6.503], [3.857, 0.193, 9.427], [4.189, 6.858, 10.776], [8.897, 5.406, 15.528], [4.036, 7.758, 16.28], [4.15, 8.631, 12.728], [7.641, 1.638, 11.791], [6.388, 6.367, 6.304], [0.298, 1.031, 11.292], [8.786, 3.986, 8.897], [4.925, 8.612, 6.382], [1.511, 2.758, 9.713], [4.45, 1.598, 8.873], [5.206, 7.167, 7.065], [8.995, 9.807, 11.756], [5.641, 7.363, 8.63], [8.546, 9.056, 5.464], [4.134, 7.01, 12.38], [4.771, 2.083, 7.36], [7.656, 3.997, 5.769], [1.268, 4.349, 9.751], [1.164, 9.407, 5.626], [3.706, 4.853, 7.96], [9.131, 0.048, 5.867], [4.854, 4.921, 9.125], [3.899, 6.18, 7.025], [7.824, 3.516, 10.114], [9.299, 10.493, 7.497], [7.115, 3.137, 11.524], [4.442, 0.578, 12.898], [0.641, 9.805, 19.756], [9.624, 7.906, 7.583], [10.495, 9.926, 11.199], [0.489, 4.729, 13.662], [7.862, 0.185, 12.491], [4.866, 9.934, 10.443], [0.422, 7.996, 5.218], [2.565, 0.463, 10.333], [6.706, 6.117, 10.706], [5.381, 6.301, 9.808], [3.931, 3.467, 7.128], [6.352, 2.299, 7.228], [4.395, 0.877, 6.317], [0.125, 0.099, 5.16], [2.744, 9.601, 5.367], [7.99, 6.96, 12.925], [1.707, 1.7, 10.909], [9.46, 7.758, 5.948], [4.78, 9.177, 16.057], [7.792, 2.586, 6.574], [8.871, 6.288, 5.728], [7.521, 4.41, 12.533], [5.502, 3.099, 11.767], [10.202, 4.579, 9.39], [8.246, 1.367, 5.585], [5.044, 9.878, 12.05], [8.867, 2.793, 7.786], [1.323, 2.687, 15.635], [2.251, 5.004, 8.659], [7.91, 5.144, 8.109], [1.2, 7.258, 16.081], [3.472, 9.816, 8.14], [0.016, 9.409, 9.645], [7.533, 9.258, 18.302], [3.315, 4.286, 13.793], [1.524, 9.5, 23.837], [0.973, 7.584, 17.659], [5.476, 3.733, 17.603], [5.823, 2.635, 19.843], [9.154, 0.082, 17.859], [6.766, 6.002, 23.839], [3.328, 9.589, 20.15], [3.242, 2.311, 20.147], [1.838, 7.75, 22.02], [9.581, 9.505, 23.787], [9.578, 6.009, 23.794], [8.735, 2.502, 16.655], [4.59, 6.386, 15.69], [5.619, 0.752, 23.408], [4.368, 4.259, 21.827], [8.21, 6.005, 22.318], [6.768, 7.185, 17.722], [7.092, 2.63, 18.038], [4.368, 0.752, 21.822], [7.094, 4.254, 22.024], [10.206, 8.009, 19.788], [7.093, 0.753, 22.023], [3.125, 6.004, 20.108], [4.324, 6.012, 23.785], [0.324, 4.463, 18.068], [1.812, 0.654, 17.306], [5.622, 4.254, 23.411], [5.219, 0.673, 19.882], [7.092, 7.754, 22.026], [9.482, 0.795, 19.689], [1.841, 0.752, 22.02], [9.62, 0.754, 21.833], [9.58, 2.503, 23.788], [6.767, 9.504, 23.84], [1.839, 4.256, 22.014], [2.956, 9.501, 22.304], [4.325, 9.505, 23.777], [2.084, 0.721, 19.23], [4.162, 2.53, 13.121], [0.376, 0.752, 23.414], [9.62, 4.256, 21.835], [5.618, 7.753, 23.412], [2.67, 6.67, 12.988], [0.376, 4.253, 23.415], [9.048, 7.848, 18.241], [0.374, 7.751, 23.418], [5.558, 5.869, 19.683], [1.522, 5.998, 23.838], [8.549, 9.395, 20.214], [1.523, 2.506, 23.831], [6.537, 1.124, 16.533], [3.619, 7.496, 17.854], [4.642, 0.689, 16.229], [2.959, 6.004, 22.306], [8.208, 9.504, 22.316], [4.326, 2.504, 23.776], [8.637, 0.56, 15.894], [6.767, 2.503, 23.835], [7.797, 9.171, 16.228], [6.587, 9.678, 12.335], [8.21, 2.503, 22.314], [4.353, 7.745, 19.705], [2.958, 2.505, 22.302], [7.062, 0.7, 19.024], [8.51, 2.578, 20.059], [9.621, 7.75, 21.834], [3.119, 4.343, 17.982], [4.409, 4.04, 19.508], [1.786, 5.809, 18.413], [4.368, 7.752, 21.824], [4.494, 2.483, 15.16], [7.929, 4.542, 18.277], [2.011, 5.002, 12.901], [0.067, 0.329, 15.29], [8.085, 0.518, 14.018], [2.681, 0.472, 14.924], [8.476, 7.235, 16.308], [10.278, 3.924, 16.16], [9.617, 6.162, 13.706], [2.182, 9.352, 13.744], [2.512, 8.124, 15.506], [0.578, 1.945, 19.538], [5.438, 6.234, 12.96], [7.137, 5.96, 18.923], [8.333, 6.153, 20.215], [0.507, 6.184, 19.954], [9.673, 4.346, 19.719], [4.228, 0.801, 18.165], [5.819, 9.095, 19.5], [3.979, 4.412, 16.039], [2.418, 2.402, 12.165]]}, "structure_after_r2SCAN": {"cell_angstrom": [10.5, 10.5, 29.0], "elements": "O O O O Si Si O Si Si Si Si O O Si O O O O Si O O O Si O O O Si Si O Si Si Si Si O O O O Si O O O Si O Si O O O O Si O O O O O O Si Si O Si O O O O O Si O O O O Si O O Hf O O O O O O O O O O O O O O Hf O Hf O Hf O O Hf O O O O O Hf Hf O Hf O O O O O Hf O Hf Hf Hf O Hf O Hf O Hf O O O O O O Hf Hf Hf O Hf O O O Hf Hf Hf O O O O Hf Hf O O O Ge O O O In In In In O O O Ge O O In O O In O", "tags": "111001101011111101001001001001000101011101111011100000110100111010100101112111121122211222112212121121212222222112221212121211122212112121121112111111111111111111111", "positions_angstrom": [[1.662, 4.972, 11.169], [10.384, 7.525, 15.141], [1.657, 5.671, 16.167], [1.158, 9.436, 7.238], [10.282, 9.322, 8.044], [6.934, 5.916, 12.298], [0.921, 8.937, 12.128], [3.871, 9.848, 6.552], [1.44, 1.01, 15.642], [7.702, 5.45, 6.503], [3.882, 0.183, 9.425], [4.197, 6.82, 10.764], [8.838, 5.254, 15.427], [3.982, 7.683, 16.233], [4.159, 8.627, 12.676], [7.587, 1.61, 11.806], [6.388, 6.367, 6.304], [0.35, 0.953, 11.354], [8.786, 3.986, 8.897], [4.925, 8.612, 6.382], [1.476, 2.729, 9.717], [4.45, 1.598, 8.873], [5.206, 7.167, 7.065], [8.959, 9.791, 11.627], [5.641, 7.363, 8.63], [8.546, 9.056, 5.464], [4.156, 6.999, 12.362], [4.771, 2.083, 7.36], [7.656, 3.997, 5.769], [1.27, 4.331, 9.744], [1.164, 9.407, 5.626], [3.706, 4.853, 7.96], [9.131, 0.048, 5.867], [4.871, 4.909, 9.108], [3.899, 6.18, 7.025], [7.841, 3.493, 10.118], [9.299, 10.493, 7.497], [7.102, 3.122, 11.518], [4.563, 0.604, 12.81], [0.744, 9.677, 19.635], [9.624, 7.906, 7.583], [10.492, 9.867, 11.18], [0.519, 4.702, 13.631], [7.868, 0.136, 12.444], [4.916, 9.907, 10.4], [0.422, 7.996, 5.218], [2.605, 0.448, 10.355], [6.721, 6.101, 10.694], [5.396, 6.284, 9.797], [3.931, 3.467, 7.128], [6.352, 2.299, 7.228], [4.395, 0.877, 6.317], [0.125, 0.099, 5.16], [2.744, 9.601, 5.367], [8.008, 6.935, 12.923], [1.715, 1.674, 10.912], [9.46, 7.758, 5.948], [4.694, 9.113, 15.99], [7.792, 2.586, 6.574], [8.871, 6.288, 5.728], [7.534, 4.392, 12.523], [5.491, 3.132, 11.756], [10.204, 4.574, 9.384], [8.246, 1.367, 5.585], [5.088, 9.851, 12.008], [8.867, 2.793, 7.786], [1.25, 2.595, 15.509], [2.251, 5.004, 8.659], [7.91, 5.144, 8.109], [1.141, 7.205, 16.117], [3.472, 9.816, 8.14], [0.058, 9.397, 9.624], [7.573, 9.076, 18.276], [3.352, 4.292, 13.761], [1.595, 9.343, 23.764], [0.988, 7.53, 17.706], [5.45, 3.611, 17.555], [5.87, 2.482, 19.774], [9.214, -0.162, 17.789], [6.838, 5.844, 23.767], [3.4, 9.424, 20.084], [3.245, 2.178, 20.083], [1.91, 7.592, 21.947], [9.653, 9.348, 23.714], [9.649, 5.852, 23.722], [8.73, 2.313, 16.636], [4.547, 6.325, 15.624], [5.69, 0.595, 23.335], [4.44, 4.102, 21.754], [8.282, 5.848, 22.245], [6.706, 7.029, 17.682], [7.054, 2.47, 17.947], [4.44, 0.595, 21.749], [7.165, 4.097, 21.951], [10.273, 7.878, 19.66], [7.164, 0.596, 21.951], [3.165, 5.865, 20.041], [4.396, 5.855, 23.712], [0.305, 4.369, 17.982], [2.238, 0.638, 17.042], [5.694, 4.096, 23.339], [5.359, 0.485, 19.88], [7.164, 7.597, 21.953], [9.579, 0.642, 19.583], [1.913, 0.595, 21.947], [9.692, 0.596, 21.761], [9.652, 2.346, 23.716], [6.839, 9.347, 23.767], [1.91, 4.099, 21.941], [3.028, 9.344, 22.231], [4.397, 9.347, 23.704], [2.219, 0.576, 19.083], [4.151, 2.498, 13.099], [0.447, 0.594, 23.342], [9.691, 4.099, 21.762], [5.689, 7.596, 23.339], [2.68, 6.682, 12.97], [0.448, 4.095, 23.342], [9.027, 7.601, 18.171], [0.445, 7.593, 23.345], [5.586, 5.692, 19.641], [1.594, 5.841, 23.765], [8.646, 9.232, 20.136], [1.594, 2.348, 23.758], [6.455, 1.026, 16.464], [3.616, 7.396, 17.81], [4.512, 0.607, 16.224], [3.03, 5.846, 22.234], [8.28, 9.346, 22.243], [4.397, 2.347, 23.703], [8.637, 0.388, 15.866], [6.838, 2.346, 23.763], [7.723, 9.035, 16.186], [6.614, 9.598, 12.333], [8.282, 2.346, 22.241], [4.415, 7.586, 19.642], [3.029, 2.348, 22.229], [7.158, 0.543, 18.945], [8.605, 2.412, 20.008], [9.692, 7.593, 21.761], [3.104, 4.204, 17.934], [4.424, 3.874, 19.451], [1.801, 5.682, 18.367], [4.439, 7.595, 21.751], [4.407, 2.41, 15.142], [7.921, 4.378, 18.185], [2.037, 4.993, 12.876], [0.104, 0.163, 15.373], [8.203, 0.423, 13.962], [2.634, 0.422, 14.622], [8.351, 7.068, 16.229], [10.2, 3.779, 16.116], [9.631, 6.102, 13.675], [2.153, 9.166, 13.674], [2.441, 8.063, 15.506], [0.665, 1.75, 19.216], [5.46, 6.241, 12.95], [7.15, 5.792, 18.858], [8.346, 5.97, 20.146], [0.532, 6.044, 19.906], [9.669, 4.219, 19.642], [4.35, 0.628, 18.214], [5.914, 8.923, 19.523], [3.974, 4.347, 16.007], [2.42, 2.423, 12.14]]}, "run_times": ["melt and quench of 2 cells with the learned potential PET-MAD, 64 runs (165 atoms): 2,403 to 6,592 s each on 4 vCPUs (AMD EPYC, Intel Xeon).", "r²SCAN relaxation, 128 runs (165 atoms): 144 to 1,420 s each on 16 vCPUs (AMD EPYC, Intel Xeon).", "HSE06 single point, 4 runs (165 atoms): 436 to 690 s each on 16 vCPUs (AMD EPYC, Intel Xeon)."]}